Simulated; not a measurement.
{"formula": "BaLa2O4", "space_group": "Pnma", "property": "elastic stiffness", "method": {"name": "r²SCAN, from the stresses under strains of about 1% with the atoms relaxed, at 0 K", "program": "dft", "known_error": "In our tests of r²SCAN on semiconductors and insulators without moments, the bulk modulus was typically 6% from the measured one (167 crystals), and the shear modulus 4%, mostly too high (57)."}, "notes": ["The constants are the independent ones, in Voigt's notation, with x along a and y in the plane of a and b.", "The first three moduli are a polycrystal's, as Hill's means of Reuss's and Voigt's bounds, and they give the sound speeds and the Debye temperature. The hydrostatic bulk modulus is a single crystal's, in the limit of zero pressure. The minimum conductivity is Cahill's estimate of what vibrations alone would carry in the same solid fully disordered, at high temperature, and isn't the crystal's.", "An elastically stable crystal can still have unstable vibrations.", "The remaining notes are on the crystal's structure and ground state.", "The gap in r²SCAN is typically 20 to 30% too narrow, by our tests."], "caution": "The crystal's structure or ground state is in some doubt; see the notes after the results.", "structure": {"cell": {"a": 10.715, "b": 3.703, "c": 12.652}, "sites": [["Ba", "4c", 0.2508, 0.25, 0.1456], ["La", "4c", 0.0733, 0.25, 0.8851], ["La", "4c", 0.0844, 0.25, 0.3886], ["O", "4c", 0.0685, 0.25, 0.5777], ["O", "4c", 0.2853, 0.25, 0.8219], ["O", "4c", 0.3726, 0.25, 0.5163], ["O", "4c", 0.4913, 0.25, 0.2837]], "relaxed_in": "r²SCAN", "starting_structure": "a calculated one from the Materials Project"}, "values": {"bulk_modulus_GPa": 88.0, "shear_modulus_GPa": 42.2, "young_modulus_GPa": 109, "poisson_ratio": 0.29, "elastically_stable": true, "elastic_constants_GPa": {"C11": 107, "C12": 67.7, "C13": 43.2, "C22": 207, "C23": 79.9, "C33": 149, "C44": 46.2, "C55": 39.5, "C66": 38.5}, "density_g_per_cm3": 6.34, "hydrostatic_bulk_modulus_GPa": 82.2, "bulk_modulus_bounds_GPa": [82.2, 93.8], "shear_modulus_bounds_GPa": [41.5, 43.0], "universal_anisotropy_index": 0.32, "bulk_over_shear_modulus": 2.08, "young_moduli_along_x_y_z_GPa": [82.4, 143, 115], "linear_compressibilities_along_x_y_z_per_TPa": [7.09, 0.9, 4.18], "longitudinal_sound_speed_km_per_s": 4.77, "transverse_sound_speed_km_per_s": 2.58, "mean_sound_speed_km_per_s": 2.88, "debye_temperature_K": 328, "minimum_lattice_thermal_conductivity_W_per_m_K": 0.81}, "ground_state": {"method": "r²SCAN", "program": "dft", "energy_above_hull_meV_per_atom": 0, "magnetic_order": "none"}, "notes_on_the_results": {"notes": ["The remaining notes are on the crystal's structure and ground state.", "Learned potentials relaxed some other structures of this formula and put them higher, and DFT didn't calculate them, so one may still be lower."]}, "run_times": {"this_property": ["r²SCAN relaxation in a fixed cell for the elastic constants, 7 runs (28 atoms, 40 k-points): from 39 s (3 steps) to 83 s (9 steps) on 16 vCPUs, summing to 6.6 min."]}}